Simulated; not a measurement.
{"formula": "SrS", "space_group": "Fm-3m", "property": "relaxed structure and ground state", "method": {"name": "PBE", "program": "dft", "in_general": "The crystal is relaxed with density functional theory in a plane-wave PAW code, using PBE, a GGA functional, with spin. DFT starts from a learned potential's guess (PET-MAD or PET-OMat) where that lies near the starting structure, and from the starting structure too where the guess goes far. A few collinear magnetic orders are tried wherever a moment survives, and the relaxation keeps the starting symmetry unless such an order lowers it. All this is at 0 K, for perfectly ordered crystals, without zero-point energy, spin–orbit coupling, a Hubbard U or long-range dispersion forces."}, "values": {"volume_Å3_per_atom": 27.78, "density_g_per_cm3": 3.58, "formation_energy_eV_per_atom": -2.167, "band_gap_eV": 2.52, "least_direct_gap_eV": 2.98, "magnetic_order": "none"}, "structure": {"cell": {"a": 6.057}, "sites": [["Sr", "4a", 0, 0, 0], ["S", "4b", 0.5, 0.5, 0.5]], "relaxed_in": "PBE", "starting_structure": "a measured one from the Crystallography Open Database", "before_relaxation": {"space_group": "Fm-3m", "cell": {"a": 6.019}, "sites": [["Sr", "4a", 0, 0, 0], ["S", "4b", 0.5, 0.5, 0.5]]}}, "measured": ["Measured at an unlisted temperature: a = 6.019 Å (Rutt et al., Chemical Communications, 2006; COD 7101265). The relaxed volume is 1.9% larger."], "notes_on_the_results": {"notes": ["Relaxed SrS: space group Fm-3m, 2 atoms in the primitive cell, 27.78 Å³ per atom, 3.58 g/cm³", "Neighbours: Sr has 6 S at 3.03 Å [SrS₆ octahedron]. S has 6 Sr at 3.03 Å.", "Formation energy: −2.167 eV per atom, from fcc Sr (space group Fm-3m) and orthorhombic S₈ (space group Fddd).", "Magnetism: no moments survive from a start with parallel spins.", "Band gap (PBE): 2.52 eV, indirect, from Γ to X. The least direct gap is 2.98 eV, at X."]}, "run_times": {"this_calculation": ["PBE single point, 2 runs (2 atoms): 1 s (6×6×6 k-mesh, spin-polarised) and 1 s (9×9×9 k-mesh) on 4 vCPUs.", "PBE relaxation (2 atoms, 6×6×6 k-mesh, 4 steps): 4 s on 4 vCPUs (Intel Xeon).", "PBE single point with band energies, 2 runs (2 atoms, 6×6×6 k-mesh): 1 s (bands at 46 k-points) and 1 s (bands at 6 k-points) on 4 vCPUs.", "Together these used 32 vCPU-seconds."]}}